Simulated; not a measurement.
{"formula": "Cd3Se2S", "space_group": "Cc", "property": "self-trapping of a carrier as a small polaron", "of": {"carrier": "electron"}, "method": {"name": "r²SCAN+rVV10 supercell at one k-point, searched from several distortions in PBEsol, with the carrier's self-interaction avoided by taking its energy from an orbital of the distorted, neutral cell and its forces from a run with a twentieth of it", "program": "VASP 6.6.1, with our DFT code for the permittivities", "known_error": "In 34 cases in oxides and halides, of which only three were free holes, it agreed with measurement on whether a carrier traps itself."}, "notes": ["A starting distortion around a single atom was calculated for Cd, and for no other element.", "Only a few of the crystal's bonds and sites were distorted, so a trap elsewhere isn't ruled out.", "The remaining notes are on the crystal's structure and ground state.", "The gap in r²SCAN+rVV10 is typically 20 to 30% too narrow, by our tests."], "structure": {"cell": {"a": 7.366, "b": 12.766, "c": 7.362, "beta": 109.42}, "sites": [["Cd", "4a", 0, 0.0779, 0], ["Cd", "4a", 0.0025, 0.2439, 0.5121], ["Cd", "4a", 0.0154, 0.4163, 0.0131], ["Se", "4a", 0.3802, 0.084, 0.1332], ["Se", "4a", 0.3814, 0.2524, 0.6327], ["S", "4a", 0.3809, 0.4185, 0.1338]], "relaxed_in": "r²SCAN+rVV10", "starting_structure": "a calculated one from the Alexandria database"}, "values": {"trapping_energy_eV": 0.0}, "ground_state": {"method": "r²SCAN+rVV10", "program": "our DFT code", "energy_above_hull_meV_per_atom": 3, "magnetic_order": "none"}, "notes_on_the_results": {"notes": ["The supercell has 48 atoms, and its images lie 11.2 Å apart. In that cell, at one mean-value k-point, away from Γ, VASP relaxed four starting distortions with PBEsol, in which none bound the electron, and then the likeliest of them with r²SCAN+rVV10. In r²SCAN+rVV10, at that k-point, the undistorted cell's lowest empty orbital is 42% on Cd, 40% on Se and 18% on S, counting only what lies within spheres about the atoms, which would miss much of it if it is s-like.", "No self-trapped electron was found. From the likeliest starting structure it spread too far to count as localised in both functionals, even when the forces that it exerts on the atoms were artificially increased. So the trapping energy is given as 0. A large polaron, wider than the cell, isn't ruled out."]}, "run_times": {"this_property": ["Our DFT code, r²SCAN single point, 2 runs (12 atoms): 14 s (3×3×3 k-mesh) and 37 s (5×5×5 k-mesh) on 4 vCPUs (AMD EPYC).", "Our DFT code, r²SCAN single point with band energies (12 atoms, 3×3×3 k-mesh, bands at 78 k-points): 16 s on 16 vCPUs (AMD EPYC).", "Our DFT code, r²SCAN single point with band energies (12 atoms, 3×3×3 k-mesh, bands at 11 k-points): 18 s on 4 vCPUs (AMD EPYC).", "Our DFT code, r²SCAN DFPT Γ-point phonons, permittivity and Born charges with their ground state (12 atoms, 80 k-points, 6×6×6 k-mesh for the density and further k-points of its own for the field's response): 5.8 min on 16 vCPUs (AMD EPYC)."]}}